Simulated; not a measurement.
{"formula": "DyNiSb", "space_group": "F-43m", "property": "relaxed structure and ground state", "method": {"name": "LAK", "program": "VASP 6.6.1", "in_general": "The crystal is relaxed with density functional theory in VASP, a plane-wave PAW code, using LAK, a meta-GGA functional, with spin. DFT starts from a learned potential's guess (PET-MAD or PET-OMat) where that lies near the starting structure, and from the starting structure too where the guess goes far. A few collinear magnetic orders are tried wherever a moment survives, and the relaxation keeps the starting symmetry unless such an order lowers it. All this is at 0 K, for perfectly ordered crystals, without zero-point energy, spin–orbit coupling, a Hubbard U or long-range dispersion forces. VASP gives the energies, forces and stresses, and our own optimiser moves the atoms and the cell, with the stress corrected for the finite cutoff.", "caveats": ["Holding 4f in the core can leave false steps in formation energy against La and Lu, which keep it in the valence. We haven't measured them in LAK. A frozen 4f shell overstates the lanthanides' contraction. In our r²SCAN tests against measured cells, insulators' volumes were typically 2% too large with Pr or Nd and 1 to 2% too small with Dy to Tm, against 0.5% too large with Y, La or Lu.", "Our PAW files hold the 4f electrons of Dy in the core, as those of a trivalent ion, so its 4f moments and levels are left out unless a method treats that shell by name."]}, "notes": ["Dy is calculated as trivalent, with its 4f electrons held in the core, so their moment and levels are left out.", "Holding 4f in the core can leave false steps in formation energy against La and Lu, which keep it in the valence. We haven't measured them in LAK. A frozen 4f shell overstates the lanthanides' contraction. In our r²SCAN tests against measured cells, insulators' volumes were typically 2% too large with Pr or Nd and 1 to 2% too small with Dy to Tm, against 0.5% too large with Y, La or Lu."], "structure": {"cell": {"a": 6.406}, "sites": [["Dy", "4a", 0, 0, 0], ["Ni", "4c", 0.25, 0.25, 0.25], ["Sb", "4b", 0.5, 0.5, 0.5]], "relaxed_in": "LAK", "starting_structure": "a measured one from the Crystallography Open Database", "before_relaxation": {"space_group": "F-43m", "cell": {"a": 6.308}, "sites": [["Dy", "4a", 0, 0, 0], ["Ni", "4c", 0.25, 0.25, 0.25], ["Sb", "4b", 0.5, 0.5, 0.5]]}}, "values": {"volume_Å3_per_atom": 21.9, "density_g_per_cm3": 8.67, "formation_energy_eV_per_atom": -0.871, "band_gap_eV": 0.53, "least_direct_gap_eV": 1.31, "magnetic_order_without_4f_moments": "none"}, "measured": ["Measured at an unlisted temperature: a = 6.308 Å (Proc. Rare Earth Res. Conf., 11th 2, 642, 1974; COD 1524279). The relaxed volume is 4.7% larger."], "notes_on_the_results": {"notes": ["Relaxed DyNiSb: space group F-43m, 3 atoms in the primitive cell, 21.90 Å³ per atom, 8.67 g/cm³", "Neighbours: Dy has 4 Ni at 2.77 Å and 6 Sb at 3.20 Å. Ni has 4 Sb at 2.77 Å and 4 Dy at 2.77 Å. Sb has 4 Ni at 2.77 Å and 6 Dy at 3.20 Å.", "Formation energy: −0.871 eV per atom, from hcp Dy (space group P6_3/mmc, with weak ferromagnetic 5d moments in LAK), ferromagnetic fcc Ni (space group Fm-3m) and rhombohedral Sb (space group R-3m).", "Magnetism: no moments survive from a start with parallel spins. Dy's 4f moment is left out, since its 4f electrons are held in the core.", "Band gap (LAK): 0.53 eV, indirect, from Γ to a point near k = (0.83, 0, 0). The least direct gap is 1.31 eV, at a point near k = (0.13, 0.04, 0.01). Here k is in the reciprocal axes of the conventional cell."]}, "run_times": {"this_calculation": ["VASP, LAK single point, 3 runs (3 atoms): from 37 s (4×4×4 k-mesh, spin-polarised, light settings) to 39 s (8×8×8 k-mesh) on 4 vCPUs (AMD EPYC), summing to 1.9 min.", "The learned potential PET-OMat, finite-difference Hessian to precondition DFT's relaxation (3 atoms): 10 s on 4 vCPUs (AMD EPYC).", "VASP, LAK relaxation (3 atoms, 6×6×6 k-mesh, 4 steps): 97 s on 4 vCPUs (AMD EPYC).", "VASP, LAK single point with band energies (3 atoms, 7×7×7 k-mesh, bands at 102 k-points): 2.3 min on 4 vCPUs (AMD EPYC).", "Together these used 24 vCPU-minutes."]}}